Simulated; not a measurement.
{"formula": "RbZn(HSeO3)2Cl", "space_group": "P2/c", "property": "point defect", "of": {"defect": "F on O's site", "site": ["O", "4g", 0.0326, 0.2155, 0.926]}, "method": {"name": "r²SCAN supercell at one k-point, searched from several starting structures in PBEsol, corrected for its size, and set against HSE06's band edges", "program": "VASP 6.6.1, with our DFT code for the band edges and the permittivity, and pydefect 0.10.1 for the correction"}, "notes": ["The remaining notes are on the crystal's structure and ground state.", "The gap in r²SCAN is typically 20 to 30% too narrow, by our tests."], "caution": "Some of these results are doubtful; see the notes after them.", "values": {"host_band_gap_eV": 5.9, "stable_charges": [1, 0, -1], "transition_levels": [{"charges": "+1/0", "above_valence_band_eV": 2.56, "below_conduction_band_eV": 3.34}, {"charges": "0/-1", "above_valence_band_eV": 3.32, "below_conduction_band_eV": 2.59}], "formation_energy_with_fermi_level_at_valence_band_top_eV": {"+1": -1.37, "0": 1.19, "-1": 4.51}, "formation_energy_with_fermi_level_in_mid_gap_eV": 1.19, "growth_for_these_energies": {"favours_the_defect": "most", "chemical_potentials_from_elements_at_0_K_eV": {"F": -2.69, "O": -1.12}, "in_equilibrium_with": ["Cl₂ gas at 1000 K and 1 bar", "elemental Se", "solid Rb(H₂SeO₃)(HSeO₃) from the Materials Project", "solid RbZnF₃ from the Materials Project", "solid Zn₂(SeO₃)F₂", "solid ZnSeO₃·2H₂O (structure by analogy)"]}, "unpaired_electrons": {"+1": 0, "0": 1, "-1": 0}, "capture_of_a_carrier": {"charge_before": -1, "captures": "hole", "zero_phonon_line_eV": 3.32, "relaxation_energy_eV": 1.32, "mean_phonon_energy_meV": 81, "huang_rhys_factor": null, "classical_barrier_to_nonradiative_capture_eV": 0.76, "emission_peak_if_radiative_eV": 2.0, "emission_width_at_300_K_eV": 0.8}}, "structure": {"cell": {"a": 6.426, "b": 6.157, "c": 10.733, "beta": 103.28}, "sites": [["Rb", "2e", 0, 0.1628, 0.25], ["Zn", "2f", 0.5, 0.5605, 0.25], ["H", "4g", 0.0687, 0.341, 0.589], ["Se", "4g", 0.2954, 0.311, 0.9886], ["Cl", "2f", 0.5, 0.9338, 0.25], ["O", "4g", 0.0326, 0.2155, 0.926], ["O", "4g", 0.2463, 0.4523, 0.1157], ["O", "4g", 0.3135, 0.491, 0.3835]], "relaxed_in": "r²SCAN", "starting_structure": "a measured one from the Crystallography Open Database"}, "ground_state": {"method": "r²SCAN", "program": "our DFT code", "energy_above_hull_meV_per_atom": 0, "magnetic_order": "none"}, "notes_on_the_results": {"notes": ["Charges from +1 to −1 were calculated, in a supercell of 104 atoms whose images lie 12.3 Å apart. There, at one mean-value k-point, away from Γ, VASP relaxed 13 defect structures with PBEsol, and then, with r²SCAN, the best at each charge that the defect held. A relaxation stops, often at its first step in the second functional, once it is predicted to gain under 4 meV more in the first or 8 meV in the second, and that gain is counted. One that runs out of steps may have up to 50 meV left. The size correction (after Kumagai and Oba) uses a static permittivity of 4.5 to 8.0 by axis. Of three sites it is on the one that is lowest at a charge of +1, by 0.17 and 0.28 eV in PBEsol. Its other charges were started only there, and on another site its levels may differ.", "Aligned by the mean electrostatic potential, HSE06's valence-band top lies 0.60 eV below r²SCAN's, and its conduction-band bottom 0.39 eV above r²SCAN's, whose gap is 4.92 eV with the supercell's settings. Unless it is said below, a deep level stays put while those edges move, so its depth changes by that edge's shift.", "At a charge of +1, it has 1 H at 1.37 Å and 1 Se at 2.04 Å, where O had 1 H at 1.00 Å and 1 Se at 1.77 Å. At a charge of 0, with one unpaired electron and 80% of the atoms' spin on one Se and one O, it has 1 H at 1.01 Å, where O had 1 H at 1.00 Å, and lies 1.2 Å off the site, and one H atom has moved 0.8 Å off its site. At a charge of −1, it has 1 H at 1.01 Å, where O had 1 H at 1.00 Å, and lies 1.4 Å off the site, and one H atom has moved 0.9 Å off its site.", "At a charge of −1 the defect can capture a hole from the valence-band top, which frees 3.32 eV. The atoms then move, by 5.2 amu^½ Å in mass-weighted distance, and give 1.32 eV to phonons, so the emission peaks at 2.00 eV. Of that relaxation, 0.30 eV is the correction for the cell's size, mostly for the ions' polarisation beyond it. The motion and its forces are only those within the cell. By the forces that set off that motion, the phonons' mean energy is 81 meV, and so the Huang–Rhys factor is 16. That makes the band 0.77 eV wide at half its height in the cold, and 0.80 eV at 300 K. The two states' parabolas cross 0.76 eV up, which is the classical barrier to capture without light. Any error in HSE06's gap passes into these energies. Stiff modes rule the phonons' mean energy, and far softer ones the atoms' motion, so that Huang–Rhys factor can't be trusted. The hole is taken from its band's edge, though by this method it first traps itself in this crystal, by 0.80 eV, which would lower the zero-phonon line by as much. In our tests in GaN, this method's emission peaks were 0.15 to 0.9 eV too low.", "Cl₂, F₂, H₂ and O₂ are taken as no richer than at 1000 K and 1 bar, and all else is at 0 K. With the Fermi level less than 1.37 eV above the valence-band top, or less than 1.39 eV below the conduction-band bottom, its energy is below zero, so it would form until it had pushed the Fermi level back.", "Only the nearest neighbours are listed, so longer bonds may be left out. HSE06 often makes so wide a gap too narrow, by a few tenths of an eV or, in the widest, by over 2 eV, so levels may lie further from one edge or both than is given, and one just inside the true gap may be missed. The edges' error also passes into the formation energies of charged states, and of those with a shallow or localised carrier."], "on_the_method": {"known_error": "Twenty donors' levels were 0.15 eV from measured ones on average, but the seven deeper than 0.1 eV were 0.4 off and the worst 1.4; formation energies were 0.5 eV off for Schottky and Frenkel pairs, nearly all in halides, and a like calculation of neutral oxygen vacancies was 0.8 eV off."}}, "run_times": {"this_property": ["Our DFT code, r²SCAN single point (26 atoms, 24 k-points): 14 s on 4 vCPUs (Intel Xeon).", "Our DFT code, HSE06 single point with band energies (26 atoms, 12 k-points, bands at 1 k-point): 61 s on 16 vCPUs (Intel Xeon).", "Our DFT code, r²SCAN single point with band energies (26 atoms, 48 k-points, bands at 4 k-points): 13 s on 16 vCPUs (Intel Xeon).", "Our DFT code, r²SCAN DFPT Γ-point phonons, permittivity and Born charges with their ground state (26 atoms, 24 k-points, further k-points of its own for the field's response): 77 s on 16 vCPUs (Intel Xeon).", "pydefect, finite-size charge corrections, 13 runs: 2 to 3 s each on 4 vCPUs, summing to 30 s.", "Its runs, timed or not, include those on the perfect crystal, and any on an element, but not those behind its hull of competing phases."]}}